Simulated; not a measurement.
{"series": "Si2H6* + Br* → SiH3SiH2* + HBr* on TaSi₂(10-12)", "what_changes": "the layer that covers the face", "about": "These values are gathered from the members' own records, and the series may have further members that aren't given here. A pair of members is compared in the methods that have both. The methods disagree on it if two put it in opposite orders, each by more than any stated margin, and it's otherwise too close to tell if one is within that margin. Signs are counted likewise. A percentage is null where the mean size is within the margin. Agreement between methods doesn't show that they're right.", "quantities": [{"quantity": "the top above the reactants, in eV", "methods_and_checks": ["Plane-wave PAW DFT. rev-vdW-DF2 made the structures and vibrations, from starts that learned potentials proposed, and r²SCAN+rVV10, optB88-vdW and RPBE are single points on those structures. optB88-vdW is close kin to rev-vdW-DF2, so their agreement shows little. RPBE has no dispersion, so it binds large fragments too weakly, to the slab and to each other. A star marks what is adsorbed. Energies are electronic, with no zero-point energy unless they say so. PET-MAD ran with D3 dispersion. A covered cell keeps its whole layer, and no barrier to getting through that is counted. Against 15 barriers of small molecules on Ru, Rh, Ir and NiAl, derived from measurements (three are those of functionals that match molecular beams, one of them RPBE), the mean absolute error was 0.41 eV (46% of the mean size) in rev-vdW-DF2, 0.50 (55%) in r²SCAN+rVV10, 0.35 (39%) in optB88-vdW and 0.16 (18%) in RPBE. On average rev-vdW-DF2 put the 7 from the gas 0.56 eV (77%) too low, the 5 splittings on the surface 0.29 eV (31%) too low and the 3 recombinations 0.28 eV (22%) too high. In rev-vdW-DF2, 29 differences between them of over 0.2 eV (0.87 on average) were 58% off, and 86% had the right sign. So rev-vdW-DF2 missed our pass mark (0.2 eV and 25%, with differences under 50% off and 85% right in sign). RPBE met it. Trends between faces are barely tested. No measured case had a halogen, a precursor or a large ligand, or was on Mo or a silicide. That check is of clean faces. Among spectators only two values were checked, water's binding among O on Ru and CO's barrier to burning among O on Rh (with 0.44 of a layer, against the measured 0.5), and the mean absolute error was 0.18 eV (20% of the mean size) in rev-vdW-DF2, 0.33 (37%) in r²SCAN+rVV10, 0.18 (21%) in optB88-vdW and 0.27 (30%) in RPBE. These are too few for a pass."], "members": [{"member": "none", "rev-vdW-DF2": 1.39, "r²SCAN+rVV10": 1.65, "optB88-vdW": 1.34, "RPBE": 1.31}, {"member": "Br*, 12 in the cell, or 7.9 a nm²", "note": "Its own record lists doubts. ", "rev-vdW-DF2": 1.65, "r²SCAN+rVV10": 1.93, "optB88-vdW": 1.82, "RPBE": 2.34}], "agreement": {"margin": 0.05, "all methods but RPBE": {"on_each_member's_sign": {"agree": 2, "disagree": 0}, "on_each_pair's_order": {"agree": 1, "disagree": 0}}, "all methods": {"on_each_member's_sign": {"agree": 2, "disagree": 0}, "on_each_pair's_order": {"agree": 1, "disagree": 0}}, "r²SCAN+rVV10 against rev-vdW-DF2": {"on_each_member's_sign": {"agree": 2, "disagree": 0}, "on_each_pair's_order": {"agree": 1, "disagree": 0}, "mean_difference": 0.27, "mean_absolute_difference_as_percent_of_the_mean_size": 17.8, "mean_absolute_difference_in_changes_between_members_as_percent_of_their_mean_size": 7.7}, "optB88-vdW against rev-vdW-DF2": {"on_each_member's_sign": {"agree": 2, "disagree": 0}, "on_each_pair's_order": {"agree": 1, "disagree": 0}, "mean_difference": 0.06, "mean_absolute_difference_as_percent_of_the_mean_size": 7.2, "mean_absolute_difference_in_changes_between_members_as_percent_of_their_mean_size": 84.6}, "RPBE against rev-vdW-DF2": {"on_each_member's_sign": {"agree": 2, "disagree": 0}, "on_each_pair's_order": {"agree": 1, "disagree": 0}, "mean_difference": 0.305, "mean_absolute_difference_as_percent_of_the_mean_size": 25.3, "mean_absolute_difference_in_changes_between_members_as_percent_of_their_mean_size": 296.2}}}]}